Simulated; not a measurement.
{"formula": "Cu3(SeO3)2F2", "space_group": "C2/m", "property": "altermagnetism and spin splitting", "method": {"name": "r²SCAN+U+rVV10 (U = 3 eV on Cu)", "program": "dft", "known_error": "Its classing of a given order agreed with a second analysis for all 137 antiferromagnets in our tests, so it is as sure as the calculated order and structure."}, "notes": ["The remaining notes are on the crystal's structure and ground state.", "In our tests on ten oxides and oxychlorides of divalent Cu, the gap in r²SCAN with a U missed measured ones by 0.4 eV on average, and was from 1.0 too narrow to 0.4 too wide.", "r²SCAN+U+rVV10 can choose the wrong magnetic order, or give one to a crystal that really has none."], "values": {"is_altermagnet": false, "largest_spin_moment_within_a_sphere_μB": 0.74}, "structure": {"cell": {"a": 8.704, "b": 6.206, "c": 6.666, "beta": 109.49}, "sites": [["Cu", "2a", 0, 0, 0], ["Cu", "4i", 0.4642, 0, 0.2454], ["Se", "4i", 0.1574, 0, 0.6955], ["O", "4i", 0.3502, 0, 0.8576], ["O", "8j", 0.0679, 0.1913, 0.8139], ["F", "4i", 0.3233, 0, 0.4034]], "relaxed_in": "r²SCAN+U+rVV10 (U = 3 eV on Cu)", "starting_structure": "a calculated one, made by putting other elements into a structure from the Materials Project or the Crystallography Open Database and relaxing it with the learned potential PET-OMat"}, "ground_state": {"method": "r²SCAN+U+rVV10", "program": "dft", "energy_above_hull_meV_per_atom": 68, "magnetic_order": "antiferromagnetic"}, "notes_on_the_results": {"notes": ["In the calculated order, spins are opposed in all of the Cu2–Cu2 pairs at 3.24 Å and in none at 3.53 Å. An element's sites are numbered as they come in the structure. The real crystal's pattern can be another.", "It isn't an altermagnet, since a translation takes one spin's atoms to the other's, which makes the two spins' bands the same at every k-point. None of the orders that were searched is one."]}}